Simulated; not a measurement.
{"formula": "MgCo2Cl6", "space_group": "C2/m", "property": "effective masses", "method": {"name": "r²SCAN+U+rVV10 without spin–orbit coupling or phonons, as the bare bands' conductivity masses, averaged over each edge's carriers at 300 K", "program": "The DFT code and BoltzTraP2 26.3.1"}, "notes": ["The layers lie in the ab plane.", "A carrier's mass is the harmonic mean over directions.", "The distance to the next band is the least at one k-point, among the states within 0.1 eV of the edge.", "The masses are averaged over magnetic domains.", "The moments are held in their order, which a real crystal may have lost at 300 K. Another order, even of nearly the same energy, can halve or double a heavy mass.", "Values are capped at 50 mₑ. A heavier mass is only rough, and the interpolation's noise can make it far too light.", "These masses can depend strongly on the U, and with the same U two codes differed by a quarter in one of our tests. Real carriers in such a crystal may hop as small polarons, which are left out.", "The remaining notes are on the crystal's structure and ground state.", "In our tests on five chlorides and bromides, the gap in r²SCAN with a U was up to 1.5 eV too narrow.", "r²SCAN+U+rVV10 can choose the wrong magnetic order, or give one to a crystal that really has none."], "caution": "Some of these results are doubtful; see the notes after them.", "values": {"electron_mass_mₑ": 27, "electron_masses_by_direction_mₑ": {"along b": 12, "at 22° from the normal to the ab plane": "over 50", "at 15° from [10−1]": "over 50"}, "electron_mass_within_layers_mₑ": 21, "electron_density_of_states_mass_mₑ": 23, "effective_density_of_conduction_states_at_300_K_per_cm3": 2.8e+21, "distance_to_the_next_conduction_band_of_its_spin_eV": 0.0, "hole_mass_mₑ": 5.2, "hole_masses_by_direction_mₑ": {"along b": 2.9, "along a": 5.6, "normal to the ab plane": 19}, "hole_mass_within_layers_mₑ": 3.8, "hole_density_of_states_mass_mₑ": 6.0, "effective_density_of_valence_states_at_300_K_per_cm3": 3.7e+20, "distance_to_the_next_valence_band_of_its_spin_eV": 0.01}, "structure": {"cell": {"a": 11.869, "b": 3.711, "c": 9.749, "beta": 96.28}, "sites": [["Mg", "2a", 0, 0, 0], ["Co", "4i", 0.2897, 0, 0.2753], ["Cl", "4i", 0.0995, 0, 0.2317], ["Cl", "4i", 0.1503, 0, 0.602], ["Cl", "4i", 0.3713, 0, 0.0681]], "relaxed_in": "r²SCAN+U+rVV10 (U = 2.3 eV on Co)", "starting_structure": "a calculated one from the Alexandria database"}, "ground_state": {"method": "r²SCAN+U+rVV10", "program": "dft", "energy_above_hull_meV_per_atom": 77, "magnetic_order": "antiferromagnetic"}, "notes_on_the_results": {"notes": ["Electrons: 12.0 mₑ along b, 55 at 22° from the normal to the ab plane and 87 at 15° from [10−1], with a harmonic mean of 26.5. Within the layers the mass runs from 12.0 mₑ along b to 80 along a, with a harmonic mean of 20.9, or 19.4 with the heavier counted as 50. Their density-of-states mass, with all bands and valleys, is 23.0 mₑ. At the edge's own wavevector, the next band of its spin lies 0.07 eV higher. Among the states within 0.1 eV of the edge, that vertical distance falls to zero.", "The magnetic cell is twice as large as the crystal's primitive cell. That folds the bands, so the next band can be the same one, brought from another wavevector."], "on_the_method": {"known_error": "We have no test on magnets or on bands as narrow as its electrons' and holes', whose masses depend strongly on the functional and the U, and whose real carriers often hop as small polarons."}}, "run_times": {"this_property": ["r²SCAN+U+rVV10 single point with band energies, 6 runs (18 atoms, 96 k-points, spin-polarised): from 34 s (bands at 71 k-points) to 2.0 min (bands at 320 k-points) on 16 vCPUs (Intel Xeon), summing to 7.2 min.", "BoltzTraP2, band interpolation and Boltzmann transport (18 atoms, 26 bands, 409 irreducible k-points): 14 s on 4 vCPUs (AMD EPYC).", "Together these used 1.9 vCPU-hours."]}}